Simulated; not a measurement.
{"formula": "RbLiCrO4", "space_group": "P31c", "property": "relaxed structure and formation energy", "method": {"name": "r²SCAN", "program": "dft", "known_error": "On oxides and halides in our tests, it missed measured formation enthalpies by 0.07 eV per atom and volumes by 1% on average. Its competing phases and elements may have used any of our builds. Put on one zero, their energies agreed within 0.13 meV per atom in nine of ten, but about one magnetic run in fifty ended in another state."}, "notes": ["A learned potential took the relaxation's first steps, and DFT finished it. No distortion of lower symmetry was looked for, except any that an order of spins or orbitals brings, so the crystal may be unstable against one.", "The hull is built from a list of measured and predicted phases of these elements, in the same method. Most of those were relaxed by a learned potential and then loosely by DFT, which in a few left the potential's cell as it was.", "In our tests the cohesive energies of 22 transition metals missed by 0.4 eV per atom on average, and a compound carries its elements' errors in proportion.", "A label such as O1 counts that element's sites, in the structure's order.", "The formation energy is relative to bcc Rb, bcc Li, antiferromagnetic bcc Cr and O₂ molecules.", "In a chromate or an alkali metal's vanadate, the gap in r²SCAN can be too wide, as four were by 15 to 23% in our tests."], "caution": "Some of these results are doubtful; see the notes after them.", "structure": {"cell": {"a": 5.365, "c": 9.187}, "sites": [["Rb", "2a", 0, 0, 0], ["Li", "2b", "1/3", "2/3", 0.1849], ["Cr", "2b", "1/3", "2/3", 0.7966], ["O", "2b", "1/3", "2/3", 0.9753], ["O", "6c", 0.0371, 0.3841, 0.7397]], "relaxed_in": "r²SCAN", "before_relaxation": {"source": "a calculated one from the Materials Project", "space_group": "P31c", "cell": {"a": 5.339, "c": 9.134}, "sites": [["Rb", "2a", 0, 0, 0], ["Li", "2b", "1/3", "2/3", 0.1855], ["Cr", "2b", "1/3", "2/3", 0.7966], ["O", "2b", "1/3", "2/3", 0.9766], ["O", "6c", 0.036, 0.3806, 0.7395]]}}, "values": {"formation_energy_eV_per_atom": -2.156, "energy_above_hull_meV_per_atom": 0, "cohesive_energy_eV_per_atom": 4.61, "band_gap_eV": 3.27, "gap_is_direct": false, "least_direct_gap_eV": 3.32, "density_g_per_cm3": 3.02, "volume_Å3_per_atom": 16.36, "magnetic_order": "none", "dimensions_of_bonding": 3, "is_polar": true, "nearest_neighbours_Å": {"Cr–O": 1.64, "Li–O": 1.93, "Rb–O": 2.95}, "neighbours": {"Rb": "9 O (3 at 2.95, 3 at 3.10 and 3 at 3.11 Å)", "Li": "4 O at 1.93 Å [LiO₄ tetrahedron, angles 105 to 113°]", "Cr": "4 O at 1.64 Å [CrO₄ tetrahedron]", "O1": "1 Cr at 1.64 Å, 1 Li at 1.93 Å and 3 Rb at 3.11 Å", "O2": "1 Cr at 1.64 Å, 1 Li at 1.93 Å and 2 Rb at 2.95 and 3.10 Å"}, "shortest_distances_of_other_pairs_Å": {"Li–Cr": 3.26, "Rb–Li": 3.53, "Rb–Cr": 3.62}, "lowest_mixture_of_other_formulas": [{"formula": "Li2CrO4", "space_group": "R-3", "share_of_atoms": 0.5, "formation_energy_eV_per_atom": -2.143, "structure_is_from": "the Materials Project"}, {"formula": "Rb2CrO4", "space_group": "Pnma", "share_of_atoms": 0.5, "formation_energy_eV_per_atom": -2.148, "structure_is_from": "the Materials Project"}], "energy_above_that_mixture_meV_per_atom": -11}, "measured": ["Measured on RbLiCrO4 (P63): volume 16.92 Å³/atom (diffraction).", "Measured on RbLiCrO4 (P63): volume 16.89 Å³/atom (diffraction)."], "notes_on_the_results": {"notes": ["Through its 4 O, Li shares corners with 4 Cr. Through its 4 O, Cr shares corners with 4 Li. That count leaves out Rb.", "Another structure of this formula, one from the Materials Project in space group P6_3, is level with the crystal, and has nearly the same volume.", "The relaxed crystal is itself among the listed phases, one from the Materials Project, and the Materials Project or the COD lists a sample in its space group.", "No moments survive from a start with parallel spins.", "The band gap is indirect, from Γ to M. The least direct gap lies at Γ."]}, "run_times": {"relaxation_and_ground_state": ["r²SCAN single point, 2 runs (14 atoms): 14 s (48 k-points, spin-polarised) and 15 s (196 k-points) on 4 vCPUs (AMD EPYC).", "r²SCAN relaxation (14 atoms, 48 k-points, 6 steps): 14 s on 4 vCPUs (AMD EPYC).", "r²SCAN single point with band energies, 2 runs (14 atoms, 48 k-points): 10 s (bands at 9 k-points) and 15 s (bands at 52 k-points) on 4 vCPUs (AMD EPYC).", "Together these used 4.5 vCPU-minutes."]}}